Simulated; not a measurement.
{"formula": "Na6Mg2(CO3)4(SO4)", "space_group": "Fd-3", "property": "phonon spectrum", "method": {"name": "harmonic phonons by finite displacements in r²SCAN", "program": "The DFT code for the forces and phonopy 4.13 for the interpolation, with our own scripts for the force constants and sums", "known_error": "In our tests of r²SCAN on insulators without moments, the highest optical frequency at Γ, without any longitudinal shift, was typically 1.3% from the measured one (91 crystals) and the entropy at 298 K 1.2% (62), with nine in ten within about 6 and 4%, but one soft polar mode was 30% too low."}, "notes": ["The force constants are from frozen waves at 3 distinct wavevectors, on a superlattice that is at least 19 Å across.", "The LO–TO splitting is from Born charges and ε∞ found by perturbation theory with r²SCAN.", "The sums over the modes are given whether or not the crystal survives to each temperature, and leave out anharmonicity and thermal expansion.", "An instability between the calculated wavevectors could be missed, as could a weak one to a uniform strain.", "The Debye temperature is that of a Debye spectrum with the same mean frequency, and can lie far from the usual one, which rests on the sound waves.", "The dispersion's lines are in the reciprocal axes of the conventional cell, and run from Γ up to the wave that doubles the primitive cell. A point with * is interpolated, which is least sure for the lowest branches, and can make a real mode imaginary. At ζ = 0 the longitudinal modes have their shift for that direction. Only the lowest and the highest modes are listed, and … stands for the rest.", "The remaining notes are on the crystal's structure and ground state.", "The gap in r²SCAN is typically 20 to 30% too narrow, by our tests."], "caution": "The crystal's structure or ground state is in some doubt; see the notes after the results.", "values": {"has_imaginary_modes": false, "highest_frequency_cm-1": 1564, "optical_frequencies_at_gamma_cm-1": [78, 78, 78, 85, 85, 85, 102, 102, 102, 105, 105, 105, 128, 128, 128, 139, 139, 139, 145, 145, 145, 148, 148, 148, 152, 152, 153, 153, 153, 164, 164, 164, 173, 173, 176, 176, 176, 185, 188, 188, 188, 192, 196, 196, 196, 196, 196, 196, 203, 203, 203, 213, 213, 213, 218, 218, 222, 222, 222, 224, 224, 224, 225, 225, 229, 229, 229, 232, 232, 232, 242, 246, 255, 255, 255, 258, 258, 267, 267, 267, 267, 267, 267, 272, 272, 272, 275, 275, 279, 304, 310, 310, 310, 333, 333, 333, 352, 352, 355, 355, 355, 373, 399, 399, 399, 457, 457, 459, 459, 617, 617, 617, 618, 618, 618, 703, 703, 703, 712, 712, 715, 715, 715, 716, 716, 718, 718, 718, 718, 718, 718, 874, 874, 874, 874, 874, 874, 887, 888, 959, 961, 1104, 1104, 1104, 1107, 1107, 1107, 1107, 1113, 1113, 1113, 1115, 1135, 1135, 1135, 1433, 1433, 1433, 1447, 1447, 1453, 1453, 1453, 1470, 1470, 1470, 1503, 1503, 1558, 1558, 1558], "frequencies_at_zone_boundary_cm-1": {"X": [57, 57, 82, 82, 85, 85, 88, 88, 93, 93, 107, 107, 115, 115, 119, 119, 125, 125, 136, 136, 145, 145, 146, 146, 148, 148, 150, 150, 151, 151, 154, 154, 164, 164, 168, 168, 180, 180, 181, 181, 183, 183, 187, 187, 192, 192, 195, 195, 200, 200, 203, 203, 206, 206, 209, 209, 211, 211, 214, 214, 218, 218, 222, 222, 228, 228, 235, 235, 235, 235, 236, 236, 242, 242, 246, 246, 252, 252, 255, 255, 256, 256, 261, 261, 270, 270, 274, 274, 275, 275, 289, 289, 298, 298, 303, 303, 338, 338, 354, 354, 364, 364, 371, 371, 384, 384, 392, 392, 458, 458, 459, 459, 616, 616, 619, 619, 619, 619, 707, 707, 709, 709, 709, 709, 712, 712, 714, 714, 716, 716, 719, 719, 721, 721, 874, 874, 874, 874, 877, 877, 887, 887, 960, 960, 1104, 1104, 1108, 1108, 1109, 1109, 1111, 1111, 1112, 1112, 1126, 1126, 1136, 1136, 1438, 1438, 1444, 1444, 1458, 1458, 1462, 1462, 1480, 1480, 1488, 1488, 1540, 1540, 1558, 1558], "L": [57, 57, 73, 73, 77, 86, 92, 92, 98, 100, 100, 104, 109, 109, 117, 126, 126, 126, 129, 131, 131, 137, 141, 141, 148, 148, 151, 152, 152, 159, 162, 162, 163, 165, 165, 173, 175, 176, 176, 183, 183, 186, 186, 187, 192, 194, 195, 195, 197, 197, 205, 210, 210, 210, 214, 214, 214, 214, 214, 217, 217, 218, 224, 224, 224, 229, 229, 232, 234, 234, 238, 238, 240, 242, 245, 245, 253, 253, 253, 255, 260, 260, 265, 265, 266, 266, 269, 269, 278, 280, 280, 285, 297, 299, 306, 306, 336, 336, 354, 354, 354, 370, 370, 374, 378, 378, 383, 426, 458, 458, 458, 458, 616, 616, 616, 618, 618, 621, 706, 706, 706, 708, 708, 714, 714, 714, 715, 715, 715, 716, 716, 721, 721, 721, 874, 874, 874, 874, 875, 878, 887, 887, 959, 961, 1104, 1104, 1106, 1108, 1110, 1110, 1110, 1110, 1113, 1113, 1118, 1136, 1136, 1136, 1433, 1439, 1439, 1448, 1448, 1462, 1462, 1466, 1470, 1470, 1496, 1496, 1526, 1555, 1555, 1564]}, "dispersion_cm-1": {"(ζ, 0, 0)": {"ζ = 0": [0, 0, 0, 78, 78, 81, 85, 85, 85, 102, 102, 102, 105, 105, 106, 128, 128, 128, 139, 139, 139, 145, 145, 145, 148, 148, 148, 152, 152, 153, 153, "…", 1463, 1470, 1470, 1503, 1503, 1535, 1558, 1558, 1558], "ζ = 1/2*": [42, 43, 73, 74, 75, 85, 91, 94, 95, 95, 96, 98, 104, 110, 110, 123, "…", 1500, 1534, 1553, 1557, 1558], "ζ = 1": [57, 57, 82, 82, 85, 85, 88, 88, 93, 93, 107, 107, 115, 115, 119, 119, 125, 125, 136, 136, 145, 145, 146, 146, 148, 148, 150, 150, 151, 151, "…", 1462, 1462, 1480, 1480, 1488, 1488, 1540, 1540, 1558, 1558]}, "(ζ, ζ, 0)": {"ζ = 0": [0, 0, 0, 78, 78, 81, 85, 85, 85, 102, 102, 102, 105, 105, 106, 128, 128, 128, 139, 139, 139, 145, 145, 145, 148, 148, 148, 152, 152, 153, 153, "…", 1463, 1470, 1470, 1503, 1503, 1535, 1558, 1558, 1558], "ζ = 1/2*": [57, 61, 73, 77, 80, 85, 87, 91, 95, 97, 98, 101, 112, 113, 117, "…", 1496, 1529, 1550, 1556, 1564], "ζ = 1": [57, 57, 82, 82, 85, 85, 88, 88, 93, 93, 107, 107, 115, 115, 119, 119, 125, 125, 136, 136, 145, 145, 146, 146, 148, 148, 150, 150, 151, 151, "…", 1462, 1462, 1480, 1480, 1488, 1488, 1540, 1540, 1558, 1558]}, "(ζ, ζ, ζ)": {"ζ = 0": [0, 0, 0, 78, 78, 81, 85, 85, 85, 102, 102, 102, 105, 105, 106, 128, 128, 128, 139, 139, 139, 145, 145, 145, 148, 148, 148, 152, 152, 153, 153, "…", 1463, 1470, 1470, 1503, 1503, 1535, 1558, 1558, 1558], "ζ = 1/4*": [37, 37, 67, 78, 78, 78, 90, 92, 92, 97, 98, 98, 105, 105, 110, 124, 127, 127, 137, 137, 138, 140, "…", 1471, 1471, 1500, 1500, 1530, 1557, 1557, 1562], "ζ = 1/2": [57, 57, 73, 73, 77, 86, 92, 92, 98, 100, 100, 104, 109, 109, 117, 126, 126, 126, 129, 131, 131, 137, "…", 1470, 1470, 1496, 1496, 1526, 1555, 1555, 1564]}}, "density_of_states": {"bin_width_cm-1": 100, "percent_of_modes": [6, 22, 25, 8, 3, 0, 3, 9, 5, 1, 0, 8, 0, 0, 7, 2]}, "mean_frequency_cm-1": 506, "mean_frequency_by_element_cm-1": {"Na": 186, "Mg": 321, "C": 1024, "S": 675, "O": 508}, "debye_temperature_of_the_mean_frequency_K": 970, "widest_gap_cm-1": 295, "branch_groups": [{"branches": 96, "range_cm-1": [0, 310], "kinetic_energy_percent": {"O": 53, "Na": 37}}, {"branches": 2, "range_cm-1": [333, 340], "kinetic_energy_percent": {"Mg": 66, "O": 29}}, {"branches": 10, "range_cm-1": [352, 431], "kinetic_energy_percent": {"Mg": 72, "O": 21}}, {"branches": 4, "range_cm-1": [457, 459], "kinetic_energy_percent": {"O": 100}}, {"branches": 6, "range_cm-1": [616, 621], "kinetic_energy_percent": {"O": 80, "S": 19}}, {"branches": 16, "range_cm-1": [703, 722], "kinetic_energy_percent": {"O": 91}}, {"branches": 6, "range_cm-1": [873, 878], "kinetic_energy_percent": {"C": 78, "O": 22}}, {"branches": 2, "range_cm-1": [887, 888], "kinetic_energy_percent": {"C": 77, "O": 23}}, {"branches": 2, "range_cm-1": [959, 961], "kinetic_energy_percent": {"O": 100}}, {"branches": 14, "range_cm-1": [1103, 1138], "kinetic_energy_percent": {"O": 80, "S": 20}}, {"branches": 12, "range_cm-1": [1433, 1503], "kinetic_energy_percent": {"C": 73, "O": 27}}, {"branches": 4, "range_cm-1": [1526, 1564], "kinetic_energy_percent": {"C": 71, "O": 29}}], "zero_point_energy_meV_per_atom": 94.1, "vibrational_free_energy_meV_per_atom": {"50 K": 94, "100 K": 92, "200 K": 84, "298 K": 68, "600 K": -11, "1000 K": -167}, "vibrational_entropy_J_per_K_mol_atoms": {"50 K": 1.1, "100 K": 4.6, "200 K": 12.2, "298 K": 18.2, "600 K": 31.5, "1000 K": 42.9}, "isochoric_heat_capacity_J_per_K_mol_atoms": {"50 K": 2.7, "100 K": 8.0, "200 K": 13.6, "298 K": 16.6, "600 K": 21.2, "1000 K": 23.3}, "isochoric_specific_heat_at_298_K_J_per_g_K": 0.918, "mean_on_site_force_constant_N_per_m": {"Na": 53, "Mg": 165, "C": 918, "S": 1242, "O": 388}, "rms_displacement_along_one_axis_at_298_K_Å": {"Na": 0.124, "Mg": 0.084, "C": 0.08, "S": 0.095, "O": 0.106}, "rms_displacement_along_one_axis_at_0_K_Å": {"Na": 0.068, "Mg": 0.052, "C": 0.051, "S": 0.047, "O": 0.063}}, "structure": {"origin_choice": 2, "cell": {"a": 13.843}, "sites": [["Na", "48f", 0.4074, 0.125, 0.125], ["Mg", "16c", 0, 0, 0], ["C", "32e", 0.218, 0.218, 0.218], ["S", "8b", 0.625, 0.625, 0.625], ["O", "32e", 0.437, 0.437, 0.437], ["O", "96g", 0.0172, 0.1031, 0.2759]], "relaxed_in": "r²SCAN", "starting_structure": "a measured one from the Crystallography Open Database"}, "ground_state": {"method": "r²SCAN", "program": "dft", "energy_above_hull_meV_per_atom": 0, "magnetic_order": "none"}, "notes_on_the_results": {"notes": ["The optical frequencies at Γ are without the shift of the longitudinal modes, which takes none above the highest.", "The zone's boundary is listed only where a wave doubles the cell. The softest mode there has 47% of its kinetic energy on Na and 39% on O. Na moves furthest.", "The remaining notes are on the crystal's structure and ground state.", "Learned potentials relaxed some other structures of this formula and put them higher, and DFT didn't calculate them, so one may still be lower."]}, "run_times": {"this_property": ["r²SCAN single point (58 atoms, 32 k-points): 41 s on 4 vCPUs (AMD EPYC).", "r²SCAN single point, 69 runs: from 27 s (58 atoms, 32 k-points) to 63 s (116 atoms, 16 k-points) on 16 vCPUs (AMD EPYC), summing to 53 min.", "r²SCAN DFPT permittivity and Born charges with their ground state (58 atoms, 16 k-points, further k-points of its own for the field's response): 22 s on 16 vCPUs (AMD EPYC).", "phonopy, phonon spectrum and thermal properties from given force constants (58 atoms): 18 s on 4 vCPUs (Intel Xeon).", "phonopy, phonon density of states from given force constants (58 atoms): 7 s on 4 vCPUs (Intel Xeon).", "phonopy, phonon dispersion from given force constants (58 atoms): 5 s on 4 vCPUs (Intel Xeon).", "Together these used 14 vCPU-hours."]}}